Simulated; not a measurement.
{"formula": "BaPt(PO4)2", "space_group": "C2/m", "property": "Seebeck coefficient against doping and temperature", "of": {"carriers": "electrons"}, "method": {"name": "Boltzmann equation at a constant relaxation time, on r²SCAN's bands with spin–orbit coupling", "program": "The DFT code and BoltzTraP2 26.3.1", "known_error": "In our only tests with gaps over 1 eV in r²SCAN, on three oxides and TiCoSb, whose gaps reach 2.2 eV, it fell short of all 14 measured coefficients, typically by a third."}, "notes": ["BoltzTraP2 interpolated the bands from 243 k-points that symmetry leaves distinct, and misses further points near the edges by about 1 meV.", "Each mass is that of one parabolic band with as many electrons and the same conductivity or Seebeck coefficient.", "While one sign of carrier conducts, the coefficient depends on how the relaxation time changes with energy, and not on its length. The second set of values has scattering in proportion to the density of states, which in doped crystals missed measurements by more, nearly always falling short, and sometimes had the wrong sign.", "The highest power factor is sought among the dopings of 10¹⁷ to 10²¹ per cm³ that give the coefficient the carriers' own sign, and leave the Fermi level within 0.5 eV of the gap.", "Doping only moves the Fermi level in the static crystal's bands, which is crude at 10²¹ per cm³. Phonon drag and polarons are left out, and whether the crystal can be so doped or so heated isn't calculated.", "The remaining notes are on the crystal's structure and ground state.", "In our tests on compounds of Rh, Ir, Pd, Pt or Au with oxygen or a halogen, the gap in r²SCAN was typically 30 to 50% narrower than HSE06's, which may itself be too wide."], "caution": "Some of these results are doubtful; see the notes after them.", "structure": {"cell": {"a": 8, "b": 5.206, "c": 7.832, "beta": 95.35}, "sites": [["Ba", "2a", 0, 0, 0], ["Pt", "2c", 0, 0, 0.5], ["P", "4i", 0.3742, 0, 0.6984], ["O", "4i", 0.2476, 0, 0.5405], ["O", "4i", 0.3147, 0, 0.8761], ["O", "8j", 0.0109, 0.2572, 0.311]], "relaxed_in": "r²SCAN", "starting_structure": "a calculated one, made by putting other elements into a structure from the Materials Project or the Crystallography Open Database and relaxing it with the learned potential PET-OMat"}, "values": {"net_doping_per_cm3": [1e+18, 1e+19, 1e+20, 1e+21], "seebeck_coefficient_microvolt_per_K": {"300 K": [-696, -498, -302, -120], "600 K": [-759, -560, -362, -164], "900 K": [-783, -585, -386, -185]}, "seebeck_coefficient_with_scattering_by_density_of_states_microvolt_per_K": {"300 K": [-650, -452, -262, -130], "600 K": [-756, -558, -362, -173], "900 K": [-782, -584, -386, -184]}, "seebeck_coefficient_by_axis_microvolt_per_K": {"best conducting": {"300 K": [-710, -512, -316, -130], "600 K": [-768, -569, -371, -170], "900 K": [-788, -590, -391, -188]}, "second": {"300 K": [-637, -439, -241, -40], "600 K": [-687, -488, -289, -87], "900 K": [-723, -524, -326, -131]}, "third": {"300 K": [-639, -441, -243, -44], "600 K": [-707, -509, -311, -128], "900 K": [-780, -581, -385, -203]}}, "conductivity_over_relaxation_time_1e18_per_ohm_m_s": {"300 K": [0.014, 0.14, 1.4, 13], "600 K": [0.012, 0.12, 1.2, 12], "900 K": [0.011, 0.11, 1.1, 11]}, "conductivity_over_relaxation_time_by_axis_1e18_per_ohm_m_s": {"best conducting": {"300 K": [0.034, 0.34, 3.4, 34], "600 K": [0.033, 0.33, 3.3, 32], "900 K": [0.031, 0.31, 3.1, 30]}, "second": {"300 K": [0.0072, 0.072, 0.67, 3.7], "600 K": [0.0036, 0.036, 0.35, 2.3], "900 K": [0.0024, 0.024, 0.23, 1.8]}, "third": {"300 K": [0.0011, 0.011, 0.1, 0.57], "600 K": [0.00059, 0.0059, 0.057, 0.41], "900 K": [0.00046, 0.0046, 0.045, 0.39]}}, "fermi_level_above_the_conduction_band_bottom_eV": {"300 K": [-0.15, -0.09, -0.02, 0.06], "600 K": [-0.34, -0.22, -0.1, 0.04], "900 K": [-0.56, -0.38, -0.2, 0.0]}, "conductivity_mass_in_electron_masses": {"300 K": [2.0, 2.0, 2.0, 2.2], "600 K": [2.3, 2.3, 2.3, 2.4], "900 K": [2.5, 2.5, 2.5, 2.6]}, "seebeck_mass_in_electron_masses": {"300 K": [4.8, 4.8, 4.8, 4.5], "600 K": [3.9, 3.9, 3.9, 3.5], "900 K": [3.1, 3.1, 3.1, 2.8]}, "highest_power_factor_over_relaxation_time_1e10_W_per_m_K2_s": {"300 K": 20, "600 K": 32, "900 K": 36}, "doping_at_that_power_factor_per_cm3": {"300 K": 6e+20, "600 K": 8e+20, "900 K": 1e+21}, "seebeck_coefficient_at_that_power_factor_microvolt_per_K": {"300 K": -164, "600 K": -180, "900 K": -188}, "gap_of_these_bands_eV": 2.15}, "ground_state": {"method": "r²SCAN", "program": "dft", "energy_above_hull_meV_per_atom": 0, "magnetic_order": "none"}, "notes_on_the_results": {"notes": ["The bands have a gap of 2.15 eV, against a gap of 2.07 eV without spin–orbit coupling.", "Within 0.3 eV of their bottom, the conduction bands have minima at the zone-boundary point k = (0.5, 0.5, 0) (2 valleys) and at Γ (one valley, 0.23 eV higher). Here k is in the reciprocal axes of the conventional cell. Valleys with a barrier of under 15 meV between them count as one.", "The values without an axis are for grains of all orientations side by side. In so low a symmetry the axes are the conductivity's principal ones, which are found anew at each doping and temperature. It can conduct under 5% as well along the third as it does at best, so the coefficient there is of little use."]}, "run_times": {"this_property": ["r²SCAN+SOC single point with band energies, 2 runs (12 atoms, 64 k-points): 28 s (bands at 78 k-points) and 47 s (bands at 205 k-points) on 16 vCPUs (Intel Xeon).", "BoltzTraP2, band interpolation and Boltzmann transport (12 atoms, 5 bands, 243 irreducible k-points): 6 s on 4 vCPUs (AMD EPYC).", "BoltzTraP2, band interpolation and search for valleys (12 atoms, 5 bands, 243 irreducible k-points): 3 s on 4 vCPUs (AMD EPYC).", "Together these used 21 vCPU-minutes."]}}